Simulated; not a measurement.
{"material": "Fm-3m Al(111) on P6₃/mmc Tm(0001)", "family": "joints between two conductors", "design": {"substrate": "Tm", "film": "Al", "fit": 1}, "method": "One abrupt interface between two stoichiometric slabs in vacuum, at 0 K, with the film strained to the substrate. Indices are on the axes of each space group's standard setting. Each crystal was relaxed beforehand in r²SCAN+rVV10 in VASP. The learned potential PET-MAD ranked its faces and endings, and with D3 chose the arrangement, and but for magnetic metals and some other magnets set the film's thinning and inner displacements and each slab's far face, which DFT holds as they are. r²SCAN+rVV10 in our DFT code (PAW, 480 eV, dipole correction) relaxed up to 6 Å on each side of the interface, and the same atoms of each slab alone, for up to three pairs of endings. The values are those of the pair with the highest work of separation less the cost of its two cuts, which is the potential's less what the bare slabs gain in DFT.", "check_against_measurements": {"summary": "The works were compared with published values for 30 pairs. The 6 pairs of solid elements, whose values rest on estimated surface energies, were 0.27 J/m² off (root mean square), but the 24 of a metal on a carbide, nitride or boride, mostly measured as liquid drops and then raised by 28% (the median by which the solid metals' calculated surface energies exceed their liquids' measured surface tensions), were 1.3 J/m² too high on average, and their differences hardly beat predicting none (1.15 against 1.26 J/m²). The work functions of 41 faces, nearly all of elements, were 0.31 eV off, and 0.11 eV too low on average. Works between other compounds, and the distance, are unchecked. About a fifth of the library was added after this comparison: most of its magnets, ordered alloys and semimetals, every crystal of over 24 atoms, and those with Pr, Nd or a noble gas.", "properties": {"work of separation": {"bar": "missed, with an error in a change of 1.18 J/m², against a bar of 0.45 and 1.44 for predicting no change", "least_change_taken_as_resolved": "1.45 J/m²"}, "contact potential": {"bar": "missed, with an error in a change of 0.41 eV, against a bar of 0.30 and 0.82 for predicting no change", "least_change_taken_as_resolved": "0.45 eV"}}}, "known_limit": "Where our DFT code holds a lanthanide's 4f shell in the core, it uses pslibrary's PAW files with an added f projector. That projector was set by agreement with VASP, so a repeat in VASP isn't wholly independent.", "warnings": ["The 4f electrons of Tm are held in the core, as for a trivalent atom, by pslibrary's PAW files with an added f projector that was set by agreement with VASP.", "Nothing tests whether the two crystals would react, or whether this interface could be grown. Other faces, endings or oxygen contents can give very different values."], "substrate": {"formula": "Tm", "space_group": "P6_3/mmc", "lattice_lengths_A": [3.548, 3.548, 5.491], "face": "(0001)", "cells_in_the_ending": 1, "outer_planes_before_relaxing": "Tm, Tm at 2.7 Å", "bare_work_function_eV": 3.42}, "film": {"formula": "Al", "space_group": "Fm-3m", "lattice_lengths_A": [3.978, 3.978, 3.978], "face": "(111)", "cells_in_the_ending": 1, "outer_planes_before_relaxing": "Al, Al at 2.3 Å", "note": "The lattice lengths are the unstrained crystal's, and the bare levels the strained film's.", "bare_work_function_eV": 4.12}, "fit": "19 cells of Al(111) on 12 of Tm(0001), with [5-3-2] along [1-100], in 130.8 Å² and 174 atoms; the film is strained by +0.2% and +0.2% in the plane and +0.0% along its normal", "values": {"work_of_separation_J_per_m2": 2.72, "shortest_distance_across_A": 2.86, "contact_potential_eV": 0.7}, "standard_errors": {}, "definitions": {"work_of_separation_J_per_m2": "The energy to part the interface into two relaxed slabs, with the film still strained.", "shortest_distance_across_A": "The shortest distance between an atom of the substrate and one of the film.", "contact_potential_eV": "The film's work function less the substrate's, on the bare faces that join."}, "search": ["the learned potential PET-MAD, with D3's dispersion, relaxed 32 placings, and has a work of separation of 2.70 J/m² for this one", "Tm ends, before relaxing and in one cell of its face, in Tm, Tm at 2.7 Å", "the potential has no spin, and was given Y in place of Tm"], "other_endings": [], "bonding": "shortest distance across 2.86 Å (Al–Tm, the film's atom first); contacts within 1.17 times their covalent radii and 0.7 Å of both atoms' shortest: Al–Tm 31.3 per nm² at 2.86–3.55 Å", "structure": {"cell_A": [[0.0, 12.29, 0.0], [-10.644, -6.145, 0.0], [0.0, 0.0, 40.32]], "symbols": "Tm Tm Tm Tm Tm Tm Tm Tm Tm Tm Tm Tm Tm Tm Tm Tm Tm Tm Tm Tm Tm Tm Tm Tm Tm Tm Tm Tm Tm Tm Tm Tm Tm Tm Tm Tm Tm Tm Tm Tm Tm Tm Tm Tm Tm Tm Tm Tm Tm Tm Tm Tm Tm Tm Tm Tm Tm Tm Tm Tm Al Al Al Al Al Al Al Al Al Al Al Al Al Al Al Al Al Al Al Al Al Al Al Al Al Al Al Al Al Al Al Al Al Al Al Al Al Al Al Al Al Al Al Al Al Al Al Al Al Al Al Al Al Al Al Al Al Al Al Al Al Al Al Al Al Al Al Al Al Al Al Al Al Al Al Al Al Al Al Al Al Al Al Al Al Al Al Al Al Al Al Al Al Al Al Al Al Al Al Al Al Al Al Al Al Al Al Al Al Al Al Al Al Al", "substrate_atoms": 60, "positions_from_the_learned_potential_A": [[-7.1, -2.06, 7.34], [-8.87, -1.03, 10.13], [-7.1, -2.05, 13.03], [-8.88, -1.04, 15.95], [-7.06, -2.07, 18.79], [-3.55, 10.23, 7.34], [-5.32, -1.03, 10.13], [-3.55, -2.05, 13.03], [-5.32, -1.02, 15.9], [-3.52, -2.0, 18.83], [-5.32, 1.01, 7.34], [-7.1, 2.05, 10.13], [-5.32, 1.02, 13.03], [-7.11, 2.05, 15.91], [-5.39, 1.0, 18.81], [-7.1, 4.08, 7.34], [-8.87, 5.12, 10.13], [-7.1, 4.1, 13.03], [-8.86, 5.13, 15.89], [-7.15, 4.09, 18.79], [-1.77, 1.01, 7.34], [-3.55, 2.05, 10.13], [-1.77, 1.02, 13.03], [-3.55, 2.07, 15.97], [-1.8, 0.96, 18.84], [-3.55, 4.08, 7.34], [-5.32, 5.12, 10.13], [-3.55, 4.1, 13.03], [-5.29, 5.11, 15.98], [-3.6, 4.06, 19.07], [-5.32, 7.16, 7.34], [-7.1, 8.19, 10.13], [-5.32, 7.17, 13.03], [-7.08, 8.18, 15.91], [-5.35, 7.23, 18.85], [-8.87, 7.16, 7.34], [-10.64, -4.1, 10.13], [-8.87, -5.12, 13.03], [-0.0, 2.06, 15.96], [-8.85, 7.15, 18.79], [-10.64, -2.06, 7.34], [-1.77, 5.12, 10.13], [0.0, 4.1, 13.03], [-1.78, 5.12, 16.05], [-10.57, -2.11, 18.96], [-1.77, 7.16, 7.34], [-3.55, 8.19, 10.13], [-1.77, 7.17, 13.03], [-3.53, 8.2, 15.96], [-1.75, 7.26, 18.97], [-8.87, 1.01, 7.34], [-10.64, 2.05, 10.13], [-8.87, 1.02, 13.03], [-0.01, 8.18, 15.94], [-8.83, 1.02, 18.84], [-10.64, 4.08, 7.34], [-1.77, 11.26, 10.13], [0.0, 10.24, 13.03], [-1.78, -1.01, 15.9], [-10.62, 4.13, 18.74], [-0.78, 7.71, 32.98], [-0.59, 6.1, 30.66], [-9.93, 0.93, 28.37], [-0.78, 7.72, 26.07], [-0.57, 6.15, 23.91], [-10.15, 0.98, 21.5], [-1.34, 0.27, 32.98], [-1.15, 10.95, 30.66], [-10.49, 5.78, 28.37], [-1.34, 0.28, 26.07], [-1.15, 10.97, 23.71], [-10.44, 5.89, 21.28], [-2.46, 9.97, 32.98], [-2.27, 8.36, 30.66], [-0.97, 9.33, 28.37], [-2.46, 9.98, 26.07], [-2.3, 8.43, 23.81], [-1.13, 9.33, 21.38], [-3.58, 7.38, 32.98], [-3.39, 5.77, 30.66], [-2.09, 6.75, 28.37], [-3.58, 7.39, 26.07], [-3.44, 5.8, 23.95], [-2.17, 6.67, 21.8], [-1.9, 5.12, 32.98], [-1.71, 3.51, 30.66], [-0.41, 4.48, 28.37], [-1.9, 5.13, 26.07], [-1.66, 3.47, 23.94], [-0.46, 4.59, 21.79], [-3.02, 2.53, 32.98], [-2.83, 0.92, 30.66], [-1.53, 1.9, 28.37], [-3.02, 2.54, 26.07], [-2.83, 0.92, 23.76], [-1.39, 2.09, 21.52], [-4.14, -0.05, 32.98], [-3.95, -1.67, 30.66], [-2.65, -0.69, 28.37], [-4.14, -0.04, 26.07], [-3.97, -1.66, 23.7], [-2.55, -0.64, 21.43], [-5.26, -2.64, 32.98], [-5.07, 8.04, 30.66], [-3.77, 9.01, 28.37], [-5.26, -2.63, 26.07], [-5.09, 8.06, 23.76], [-3.85, 8.77, 21.38], [-6.38, 7.06, 32.98], [-6.19, 5.45, 30.66], [-4.89, 6.42, 28.37], [-6.38, 7.07, 26.07], [-6.23, 5.43, 23.77], [-4.84, 6.21, 21.58], [-7.5, 4.47, 32.98], [-7.32, 2.86, 30.66], [-6.01, 3.84, 28.37], [-7.5, 4.48, 26.07], [-7.34, 2.85, 23.72], [-5.88, 3.71, 21.48], [-4.7, 4.8, 32.98], [-4.51, 3.19, 30.66], [-3.21, 4.16, 28.37], [-4.7, 4.81, 26.07], [-4.57, 3.12, 23.87], [-3.15, 4.13, 21.93], [-5.82, 2.21, 32.98], [-5.63, 0.6, 30.66], [-4.33, 1.57, 28.37], [-5.82, 2.22, 26.07], [-5.63, 0.58, 23.7], [-4.08, 1.62, 21.4], [-6.94, -0.38, 32.98], [-6.75, -1.99, 30.66], [-5.45, -1.01, 28.37], [-6.94, -0.37, 26.07], [-6.75, -1.98, 23.67], [-5.4, -1.03, 21.29], [-8.06, -2.97, 32.98], [-7.88, 7.71, 30.66], [-6.57, -3.6, 28.37], [-8.06, -2.96, 26.07], [-7.85, 7.71, 23.72], [-6.61, -3.71, 21.37], [-9.19, 6.74, 32.98], [-9.0, 5.13, 30.66], [-7.69, 6.1, 28.37], [-9.18, 6.75, 26.07], [-9.0, 5.13, 23.67], [-7.6, 5.96, 21.32], [-10.31, 4.15, 32.98], [-10.12, 2.54, 30.66], [-8.81, 3.51, 28.37], [-10.3, 4.16, 26.07], [-10.13, 2.57, 23.73], [-8.9, 3.46, 21.29], [-8.62, 1.89, 32.98], [-8.44, 0.27, 30.66], [-7.13, 1.25, 28.37], [-8.62, 1.9, 26.07], [-8.43, 0.28, 23.74], [-7.12, 1.29, 21.4], [-9.75, -0.7, 32.98], [-9.56, -2.31, 30.66], [-8.25, -1.34, 28.37], [-9.74, -0.69, 26.07], [-9.49, -2.31, 23.82], [-8.4, -1.18, 21.34], [-0.22, 2.86, 32.98], [-0.03, 1.25, 30.66], [-9.37, -3.93, 28.37], [-0.22, 2.87, 26.07], [-10.64, -4.91, 23.75], [-9.35, -3.8, 21.46]], "relaxed_positions_A": [[-7.1, -2.06, 7.34], [-8.87, -1.03, 10.13], [-7.1, -2.05, 13.03], [-8.87, -1.04, 15.79], [-7.05, -2.07, 18.5], [-3.55, 10.23, 7.34], [-5.32, -1.03, 10.13], [-3.55, -2.05, 13.03], [-5.3, -1.03, 15.75], [-3.52, -2.0, 18.53], [-5.32, 1.01, 7.34], [-7.1, 2.05, 10.13], [-5.32, 1.02, 13.03], [-7.1, 2.04, 15.75], [-5.36, 0.99, 18.52], [-7.1, 4.08, 7.34], [-8.87, 5.12, 10.13], [-7.1, 4.1, 13.03], [-8.85, 5.12, 15.75], [-7.15, 4.07, 18.53], [-1.77, 1.01, 7.34], [-3.55, 2.05, 10.13], [-1.77, 1.02, 13.03], [-3.53, 2.06, 15.83], [-1.74, 0.96, 18.57], [-3.55, 4.08, 7.34], [-5.32, 5.12, 10.13], [-3.55, 4.1, 13.03], [-5.29, 5.09, 15.83], [-3.58, 4.02, 18.77], [-5.32, 7.16, 7.34], [-7.1, 8.19, 10.13], [-5.32, 7.17, 13.03], [-7.07, 8.17, 15.75], [-5.36, 7.19, 18.56], [-8.87, 7.16, 7.34], [-10.64, -4.1, 10.13], [-8.87, -5.12, 13.03], [0.02, 2.06, 15.8], [-8.83, 7.14, 18.51], [-10.64, -2.06, 7.34], [-1.77, 5.12, 10.13], [0.0, 4.1, 13.03], [-1.77, 5.11, 15.89], [-10.55, -2.07, 18.66], [-1.77, 7.16, 7.34], [-3.55, 8.19, 10.13], [-1.77, 7.17, 13.03], [-3.53, 8.18, 15.8], [-1.77, 7.27, 18.68], [-8.87, 1.01, 7.34], [-10.64, 2.05, 10.13], [-8.87, 1.02, 13.03], [-0.01, 8.18, 15.79], [-8.83, 1.04, 18.53], [-10.64, 4.08, 7.34], [-1.77, 11.26, 10.13], [0.0, 10.24, 13.03], [-1.76, -1.01, 15.75], [-10.63, 4.13, 18.5], [-0.8, 7.71, 32.71], [-0.61, 6.09, 30.39], [-9.95, 0.92, 28.1], [-0.8, 7.72, 25.81], [-0.56, 6.13, 23.6], [-10.14, 0.95, 21.17], [-1.36, 0.27, 32.71], [-1.17, 10.95, 30.39], [-10.51, 5.77, 28.1], [-1.36, 0.28, 25.81], [-1.15, 10.97, 23.43], [-10.45, 5.88, 21.01], [-2.48, 9.97, 32.71], [-2.29, 8.36, 30.39], [-0.99, 9.33, 28.1], [-2.48, 9.98, 25.81], [-2.3, 8.42, 23.54], [-1.12, 9.3, 21.1], [-3.6, 7.38, 32.71], [-3.41, 5.77, 30.39], [-2.11, 6.74, 28.1], [-3.6, 7.39, 25.81], [-3.43, 5.79, 23.65], [-2.16, 6.67, 21.48], [-1.92, 5.12, 32.71], [-1.73, 3.51, 30.39], [-0.43, 4.48, 28.1], [-1.92, 5.13, 25.81], [-1.67, 3.48, 23.64], [-0.47, 4.57, 21.46], [-3.04, 2.53, 32.71], [-2.85, 0.92, 30.39], [-1.55, 1.89, 28.1], [-3.04, 2.54, 25.81], [-2.83, 0.91, 23.49], [-1.43, 2.06, 21.25], [-4.16, -0.06, 32.71], [-3.97, -1.67, 30.39], [-2.67, -0.69, 28.1], [-4.16, -0.05, 25.81], [-3.97, -1.66, 23.42], [-2.57, -0.65, 21.1], [-5.28, -2.64, 32.71], [-5.09, 8.03, 30.39], [-3.79, 9.01, 28.1], [-5.28, -2.63, 25.81], [-5.09, 8.06, 23.48], [-3.83, 8.8, 21.06], [-6.4, 7.06, 32.71], [-6.21, 5.45, 30.39], [-4.91, 6.42, 28.1], [-6.4, 7.07, 25.81], [-6.21, 5.42, 23.49], [-4.82, 6.22, 21.26], [-7.52, 4.47, 32.71], [-7.33, 2.86, 30.39], [-6.03, 3.83, 28.1], [-7.52, 4.48, 25.81], [-7.32, 2.83, 23.44], [-5.86, 3.72, 21.18], [-4.72, 4.79, 32.71], [-4.53, 3.18, 30.39], [-3.23, 4.16, 28.1], [-4.72, 4.8, 25.81], [-4.55, 3.12, 23.59], [-3.15, 4.14, 21.6], [-5.84, 2.21, 32.71], [-5.65, 0.6, 30.39], [-4.35, 1.57, 28.1], [-5.84, 2.22, 25.81], [-5.62, 0.57, 23.42], [-4.11, 1.61, 21.11], [-6.96, -0.38, 32.71], [-6.77, -1.99, 30.39], [-5.47, -1.02, 28.1], [-6.96, -0.37, 25.81], [-6.74, -1.98, 23.4], [-5.4, -1.04, 20.96], [-8.08, -2.97, 32.71], [-7.89, 7.71, 30.39], [-6.59, -3.6, 28.1], [-8.08, -2.96, 25.81], [-7.85, 7.71, 23.43], [-6.6, -3.7, 21.05], [-9.2, 6.74, 32.71], [-9.01, 5.12, 30.39], [-7.71, 6.1, 28.1], [-9.2, 6.74, 25.81], [-8.99, 5.12, 23.4], [-7.6, 5.97, 21.04], [-10.32, 4.15, 32.71], [-10.13, 2.54, 30.39], [-8.83, 3.51, 28.1], [-10.32, 4.16, 25.81], [-10.12, 2.56, 23.44], [-8.89, 3.46, 21.02], [-8.64, 1.88, 32.71], [-8.45, 0.27, 30.39], [-7.15, 1.25, 28.1], [-8.64, 1.89, 25.81], [-8.41, 0.28, 23.44], [-7.11, 1.28, 21.06], [-9.76, -0.7, 32.71], [-9.57, -2.32, 30.39], [-8.27, -1.34, 28.1], [-9.76, -0.69, 25.81], [-9.49, -2.3, 23.53], [-8.38, -1.19, 21.03], [-0.24, 2.85, 32.71], [-0.05, 1.24, 30.39], [-9.39, -3.93, 28.1], [-0.24, 2.86, 25.81], [-10.64, -4.91, 23.47], [-9.37, -3.79, 21.13]], "largest_force_eV_per_A": 0.028}, "run_times": ["structure search with the learned potential PET-MAD and D3 (174 atoms): 256 s on 16 vCPUs (AMD EPYC).", "r²SCAN+rVV10 relaxation of a slab in our DFT code, 3 runs (60 to 174 atoms): 34 to 475 s each on 16 vCPUs (AMD EPYC, Intel Xeon).", "r²SCAN+rVV10 single point of a slab in our DFT code (174 atoms): 3,716 s on 16 vCPUs (Intel Xeon).", "r²SCAN+rVV10 single point of a slab in our DFT code, 2 runs (60 to 114 atoms): 141 to 189 s each on 16 vCPUs (AMD EPYC, Intel Xeon)."]}